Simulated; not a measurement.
{"formula": "YPd4Sn", "space_group": "C2/m", "property": "Bader charges", "method": {"name": "r²SCAN, with Bader's analysis of the density", "program": "our DFT code", "known_error": "In our tests on over 100 crystals, our DFT code's and VASP's mean charges of an element differed by 0.01 e in the median, and by about 0.3 e at most, in perchlorates, where our DFT code's match a calculation with all the electrons."}, "notes": ["Sites are numbered by element in the order of the structure's list, and are given only where an element's atoms differ by 0.05 e or more.", "A Bader charge is not an oxidation state: in a salt it's usually smaller, and in an alloy it also counts how the atoms share the space.", "Our own script averages the atoms' charges, and gives any maximum of the density on a bond between two like atoms of a non-metal or metalloid to those atoms.", "Electrons between the atoms, as in an electride, count as an atom's unless the density has a maximum there.", "The values leave out spin–orbit coupling."], "values": {"mean_charges_e": {"Y": 1.72, "Pd": -0.56, "Sn": 0.51}, "charges_of_unlike_sites_e": {"Pd1": -0.59, "Pd2": -0.52}, "mean_basin_volumes_Å3": {"Y": 13.7, "Pd": 18.7, "Sn": 17.6}}, "structure": {"cell": {"a": 9.561, "b": 3.661, "c": 6.491, "beta": 110.98}, "sites": [["Y", "2a", 0, 0, 0], ["Pd", "4i", 0.33, 0, 0.1804], ["Pd", "4i", 0.3402, 0, 0.6553], ["Sn", "2c", 0, 0, 0.5]], "relaxed_in": "r²SCAN", "starting_structure": "a calculated one from the Alexandria database"}, "ground_state": {"method": "r²SCAN", "program": "our DFT code", "energy_above_hull_meV_per_atom": 94, "magnetic_order": "none"}, "run_times": {"this_property": ["Our DFT code, r²SCAN single point with Bader charges (6 atoms, 864 k-points): 77 s on 4 vCPUs (Intel Xeon)."]}}